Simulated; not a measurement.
{"formula": "Sr2Pd4AgSb3", "space_group": "P-4m2", "property": "Mössbauer parameters", "of": {"nucleus": "121Sb"}, "method": {"name": "r²SCAN", "program": "dft", "known_error": "In our tests its isomer shifts missed 16 measured ones by 0.5 mm/s on average, and its quadrupole couplings missed 83 measured ones of various elements, three of them Sb's, by 10% in the median."}, "notes": ["The parameters are for atoms at rest. Velocities are for the γ ray of 37.13 keV. The coupling is eQVzz, for the ground level's tabulated quadrupole moment Q of −543 mb (Stone, IAEA, INDC(NDS)-0833, 2021). A site's number counts its element's sites in the structure's order.", "The isomer shift is against InSb, from the density at the nucleus by a straight line that is fitted to the measured shifts of 16 sites. In our tests that line put InSb itself at +0.47 mm/s, and not at zero. How well it ranks similar crystals hasn't been tested.", "Spin–orbit coupling is left out, which can move the gradients at and beside Sb. In our tests it moved some heavy elements' by next to nothing, and Bi's in Bi₂Se₃ by over half."], "structure": {"cell": {"a": 4.633, "c": 10.624}, "sites": [["Sr", "2g", 0, 0.5, 0.25], ["Pd", "1a", 0, 0, 0], ["Pd", "1b", 0.5, 0.5, 0], ["Pd", "2g", 0, 0.5, 0.6278], ["Ag", "1c", 0.5, 0.5, 0.5], ["Sb", "1d", 0, 0, 0.5], ["Sb", "2g", 0, 0.5, 0.8723]], "relaxed_in": "r²SCAN", "starting_structure": "a calculated one from the Alexandria database"}, "values": {"sites": {"Sb1": {"isomer_shift_mm_per_s": 1.1, "quadrupole_coupling_mm_per_s": 2.45, "Vzz_1e21_V_per_m2": -5.59, "asymmetry": 0, "Vzz_axis": "along c"}, "Sb2": {"isomer_shift_mm_per_s": 1.38, "quadrupole_coupling_mm_per_s": -0.4, "Vzz_1e21_V_per_m2": 0.92, "asymmetry": 0.09, "Vzz_axis": "along c (towards a neighbouring Pd)"}}, "mean_isomer_shift_mm_per_s": 1.29}, "ground_state": {"method": "r²SCAN", "program": "dft", "energy_above_hull_meV_per_atom": 0, "magnetic_order": "none"}, "notes_on_the_results": {"notes": ["By Löwdin's projections, Sb1's valence shell holds 1.54 s and 3.68 p electrons, of which the p orbital along the axis of Vzz holds 1.24 electrons, and the two across it 1.22 each on average; Sb2's valence shell holds 1.51 s and 3.55 p electrons, of which the p orbital along the axis of Vzz holds 1.15 electrons, and the two across it 1.20 each on average. These counts move charge from anions to cations, so they compare only between sites with like neighbours, and to about 0.03 electron. In our tests an imbalance of under 0.2 electron followed the gradient poorly. In a few test crystals an s electron was worth about −19 mm/s of shift, and a p electron +1."]}, "run_times": {"this_property": ["r²SCAN single point with electric field gradients (10 atoms, 1,690 k-points): 48 s on 16 vCPUs (AMD EPYC).", "r²SCAN single point with electric field gradients (10 atoms, 784 k-points): 72 s on 4 vCPUs (AMD EPYC).", "r²SCAN single point (10 atoms, 384 k-points): 52 s on 4 vCPUs (AMD EPYC).", "Together these used 21 vCPU-minutes."]}}